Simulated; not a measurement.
{"formula": "Ba3P2Se8", "space_group": "P2_1/c", "property": "self-trapping of a carrier as a small polaron", "of": {"carrier": "hole"}, "method": {"name": "r²SCAN+rVV10 supercell at one k-point, searched from several distortions in PBEsol, with the carrier's self-interaction avoided by taking its energy from an orbital of the distorted, neutral cell and its forces from a run with a twentieth of it, and corrected for the cell's size", "program": "VASP 6.6.1, with our DFT code for the permittivities, and pydefect 0.10.1 for the correction", "known_error": "In 34 cases in oxides and halides, of which only three were free holes, it agreed with measurement on whether a carrier traps itself."}, "notes": ["A starting distortion around a single atom was calculated for Se, and for no other element. A lower state may have been missed, since the starting structures covered three of the eight sites of Se.", "Only a few of the crystal's bonds and sites were distorted, so a trap elsewhere isn't ruled out.", "The remaining notes are on the crystal's structure and ground state.", "The gap in r²SCAN+rVV10 is typically 20 to 30% too narrow, by our tests."], "caution": "Some of these results are doubtful; see the notes after them.", "structure": {"cell": {"a": 18.019, "b": 6.888, "c": 12.241, "beta": 89.69}, "sites": [["Ba", "4e", 0.0783, 0.0083, 0.1478], ["Ba", "4e", 0.2545, 0.0682, 0.4719], ["Ba", "4e", 0.4231, 0.516, 0.3271], ["P", "4e", 0.1389, 0.5459, 0.3326], ["P", "4e", 0.3619, 0.0206, 0.1673], ["Se", "4e", 0.0695, 0.716, 0.8975], ["Se", "4e", 0.0908, 0.2309, 0.8927], ["Se", "4e", 0.1248, 0.5472, 0.1537], ["Se", "4e", 0.2486, 0.5856, 0.409], ["Se", "4e", 0.2513, 0.1429, 0.2005], ["Se", "4e", 0.3781, 0.7345, 0.0913], ["Se", "4e", 0.4199, 0.0098, 0.326], ["Se", "4e", 0.421, 0.2345, 0.0646]], "relaxed_in": "r²SCAN+rVV10", "starting_structure": "a calculated one from the Materials Project"}, "values": {"trapping_energy_eV": 0.0}, "ground_state": {"method": "r²SCAN+rVV10", "program": "our DFT code", "energy_above_hull_meV_per_atom": 7, "magnetic_order": "none"}, "notes_on_the_results": {"notes": ["The supercell has 104 atoms, and its images lie 13.8 Å apart. In that cell, at one mean-value k-point, away from Γ, VASP relaxed five starting distortions with PBEsol, and then with r²SCAN+rVV10 the lowest that stayed localised and the likeliest that didn't. In r²SCAN+rVV10, at that k-point, the undistorted cell's highest filled orbital is 98% on Se, counting only what lies within spheres about the atoms.", "No self-trapped hole was found. Held on a pair of Se that were 3.53 Å apart, it costs 0.07 eV more than a free hole at the valence-band top, and is on the verge of spreading out. So the trapping energy is given as 0, though that cost is within this method's error. A large polaron, wider than the cell, isn't ruled out.", "The remaining notes are on the crystal's structure and ground state.", "Learned potentials relaxed some other structures of this formula and put them higher, and DFT didn't calculate them, so one may still be lower."]}, "run_times": {"this_property": ["Our DFT code, r²SCAN single point, 2 runs (52 atoms): 12 s (8 k-points) and 31 s (30 k-points) on 16 vCPUs (AMD EPYC).", "Our DFT code, r²SCAN single point with band energies, 2 runs (52 atoms, 8 k-points): 19 s (bands at 5 k-points) and 51 s (bands at 32 k-points) on 16 vCPUs (AMD EPYC).", "Our DFT code, r²SCAN DFPT Γ-point phonons, permittivity and Born charges with their ground state (52 atoms, 12 k-points, further k-points of its own for the field's response): 15 min on 16 vCPUs (AMD EPYC).", "pydefect, finite-size charge corrections, 7 runs: 2 to 9 s each on 4 vCPUs, summing to 26 s."]}}